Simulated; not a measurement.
{"formula": "HgSnCl4", "space_group": "C2/c", "property": "orbital make-up of the electronic states", "method": {"name": "r²SCAN+rVV10, with Löwdin's projections of the states", "program": "our DFT code", "known_error": "In our tests on 61 crystals, our DFT code and VASP agreed within 0.05 eV on a centre and 1 point on a share nine times in ten, but another choice of orbitals often changes a share by 10 to 60% of itself, and typically moves a centre by 0.1 eV, or by 0.3 for an early metal's d and 0.7 for a metal's p."}, "notes": ["Our DFT code projects the states on free atoms' orbitals, made orthogonal by Löwdin's method, and our own script averages over energy, so counts and shares are approximate.", "A shell's centre is the mean energy of the middle 80% of its filled states, over all its element's atoms, and its marks are the means around their 10% and 90% points. Its count includes its share of the bonds, so a formally empty shell has one too.", "Energies are from the valence-band top, and states are counted down to −17 eV. A shell may have gaps between its marks, so its centre is a mean and needn't be a level. Weight in a distant band can pull a mark far out, and the centre too.", "The shares of the highest filled and the lowest empty state are means over any states that are degenerate with them. Those within 0.3 eV can differ, since a flatter band nearby can outweigh that state.", "These states are calculated without spin–orbit coupling, which would split Hg 5d and Sn 5p.", "The remaining notes are on the crystal's structure and ground state.", "The gap of a halide in r²SCAN+rVV10 is typically 25 to 35% too narrow, by our tests."], "caution": "Some of these results are doubtful; see the notes after them.", "values": {"filled_shells": {"Hg 5d": {"electrons_per_atom": 9.9, "centre_eV": -6.03, "lower_mark_eV": -6.8, "upper_mark_eV": -4.4}, "Sn 5s": {"electrons_per_atom": 1.9, "centre_eV": -4.2, "lower_mark_eV": -7.7, "upper_mark_eV": -0.2}, "Sn 5p": {"electrons_per_atom": 1.4, "centre_eV": null, "lower_mark_eV": null, "upper_mark_eV": -1.0}, "Cl 3p": {"electrons_per_atom": 5.5, "centre_eV": -2.31, "lower_mark_eV": -4.7, "upper_mark_eV": -1.1}}, "shares_within_0.3_eV_of_the_valence_band_top_percent": {"Cl 3p": 58, "Sn 5s": 31, "Sn 5p": 7, "Hg 5d": 1, "the rest": 2}, "shares_within_0.3_eV_of_the_conduction_band_bottom_percent": {"Cl 3p": 29, "Sn 5p": 14, "Hg 5d": 3, "Sn 5s": 1, "the rest": 53}, "shares_of_the_highest_filled_state_percent": {"Cl 3p": 59, "Sn 5s": 33, "Sn 5p": 6, "Hg 5d": 1, "the rest": 2}, "shares_of_the_lowest_empty_state_percent": {"Cl 3p": 27, "Sn 5p": 12, "Hg 5d": 3, "the rest": 58}}, "structure": {"cell": {"a": 9.922, "b": 14.599, "c": 6.812, "beta": 136.77}, "sites": [["Hg", "4e", 0, 0.1892, 0.25], ["Sn", "4e", 0, 0.5825, 0.25], ["Cl", "8f", 0.1879, 0.205, 0.1638], ["Cl", "8f", 0.2231, 0.4569, 0.3248]], "relaxed_in": "r²SCAN+rVV10", "starting_structure": "a calculated one from the Alexandria database"}, "ground_state": {"method": "r²SCAN+rVV10", "program": "our DFT code", "energy_above_hull_meV_per_atom": 29, "magnetic_order": "none"}, "notes_on_the_results": {"notes": ["Part of Sn 5p lies far down, among the s bands, which pull its lower mark down to −14.8 eV, and can pull its centre too, which comes out at −4.73 eV, so neither is given as a value.", "The rest of the states lies in shells that aren't named, such as most elements' outer s, or in no orbital, as between the atoms. At the conduction-band bottom it is so large that the named shells are a poor description. Most metals' empty p shells aren't projected on, so their neighbours' counts and shares take in part of that weight."]}, "run_times": {"this_property": ["Our DFT code, r²SCAN+rVV10 single point with density of states (12 atoms, 4×4×4 k-mesh, 9×9×9 k-mesh for the density of states): 66 s on 16 vCPUs (Intel Xeon)."]}}